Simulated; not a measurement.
{"formula": "CaLaMg", "space_group": "P4/nmm", "property": "surface energy and work function", "of": {"face": "(1 0 0)", "termination": "CaLaMg, with CaLaMg at 1.99 Å beneath it as cut"}, "method": {"name": "r²SCAN on a slab", "program": "dft", "known_error": "In our r²SCAN tests on four faces of Fe and Ni, work functions were 0.25 to 1.0 eV too low, and Fe's mean surface energy matched measurement; other magnets' are untested."}, "notes": ["The slab was started in the crystal's magnetic order, and no other was tried at the face.", "The surface stress is rough: in our test on one face of a metal, it went from 0.8 to 1.9 N/m with the mesh and the thickness.", "The cut breaks 7.7 Ca–Ca (3.93 to 3.98 Å), 7.7 Ca–Mg (3.43 Å), 7.7 La–La (3.71 to 3.98 Å) and 7.7 La–Mg (3.44 Å) bonds per nm², for the two new faces together.", "The slab is bare and stoichiometric. A learned potential (PET-OMat) chose its cut and starting positions, from which r²SCAN relaxed it, with its middle held. A reconstruction may have been missed, and no other thickness was tried."], "caution": "The crystal's structure or ground state is in some doubt; see the notes after the results.", "structure": {"origin_choice": 2, "cell": {"a": 3.976, "c": 13.065}, "sites": [["Ca", "2c", 0.25, 0.25, 0.1052], ["La", "2c", 0.25, 0.25, 0.4074], ["Mg", "2c", 0.25, 0.25, 0.7448]], "relaxed_in": "r²SCAN", "starting_structure": "a calculated one from the Alexandria database", "slab": {"atoms": 18, "thickness_A": 11.9, "surface_cell": {"a": 3.98, "b": 13.07, "gamma": 90.0}}}, "values": {"surface_energy_J_per_m2": 0.73, "work_function_eV": 2.9, "tensile_surface_stress_averaged_over_directions_N_per_m": 0.7, "outer_atoms_move_out_from_slab_middle_A": {"Ca": -0.04, "La": -0.13, "Mg": 0.08}}, "ground_state": {"method": "r²SCAN", "program": "dft", "energy_above_hull_meV_per_atom": 25, "magnetic_order": "ferromagnetic", "kind_of_order_is_decided_in_this_method": false}, "notes_on_the_results": {"notes": ["Another cut of this face gives 0.74 J/m².", "The remaining notes are on the crystal's structure and ground state.", "The magnetic order is undecided, since the lowest states are too close to rank with confidence. DFT often gives a metal weak moments that the real one lacks, so this one's may not be real."]}, "run_times": {"this_property": ["The learned potential PET-OMat, first guess at the structure, which DFT may not use (6 atoms): 12 s on 4 vCPUs (AMD EPYC).", "The learned potential PET-OMat, screening and relaxations of candidate slabs, 3 runs (at most 96 atoms): from 52 s (1 face) to 2.6 min (13 faces) on 16 vCPUs (AMD EPYC), summing to 4.3 min.", "r²SCAN relaxation in a fixed cell, 5 runs (spin-polarised, cell with vacuum): from 13 s (6 atoms, 100 k-points, 4 steps) to 11 min (36 atoms, 20 k-points, 5 steps) on 16 vCPUs, summing to 26 min.", "r²SCAN single point (6 atoms, 196 k-points, spin-polarised, cell with vacuum): 81 s on 4 vCPUs (Intel Xeon).", "r²SCAN single point, 8 runs (spin-polarised): from 15 s (6 atoms, 980 k-points) to 17 min (36 atoms, 42 k-points, cell with vacuum) on 16 vCPUs, summing to 35 min.", "Together these used 17 vCPU-hours.", "These runs were for 5 cuts of its faces together."]}}